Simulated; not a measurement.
{"property": "core-level binding energies and their shifts (XPS)", "surface": "α-cristobalite SiO₂(101) with 4.9 single silanols per nm²", "species": "HfCp(NMe2)3 ((cyclopentadienyl)tris(dimethylamido)hafnium), adsorbed whole. No atom of it is within bonding distance of the surface. It accepts 1 hydrogen bond.", "structure_from": "r²SCAN+rVV10 in our DFT code relaxed it, after a search with a learned potential. It's the lowest structure found in which the adsorbate stays whole, and its reactions, which may lead lower, weren't searched for. In that functional it lies at -1.15 eV from the clean slab and the free adsorbate.", "series": ["Core levels after adsorption of compounds of Hf on α-cristobalite SiO₂(101) with 4.9 single silanols per nm², changing the ligands", "Core levels after adsorption of the compounds MCp(NMe2)3 on α-cristobalite SiO₂(101) with 4.9 single silanols per nm², changing the central atom M", "Core levels after adsorption of HfCp(NMe2)3 on hydroxylated crystalline oxides, changing the oxide", "Core levels after adsorption of HfCp(NMe2)3 on hydroxylated SiO₂, changing its form and face", "Core levels after adsorption of HfCp(NMe2)3 on the metals, nitrides and oxides that meet in selective deposition, changing the surface", "Core levels after adsorption of HfCp(NMe2)3 on α-cristobalite SiO₂(101), changing how the surface is ended"], "slab": "The slab was cut from the bulk crystal, with two sheets of tetrahedra. Its lowest layers are held at the bulk's places, and their cut bonds are capped with H. Its top was annealed with the learned potential PET-MAD-S 1.6, and r²SCAN+rVV10 then chose among several forms. Here its cell has 64 O, 32 Si, 39 H, Hf, 11 C and 3 N in all, on 1.63 nm², which makes 0.61 of the added species per nm².", "definition": "A binding energy is the energy that takes one electron out of that atom's core shell, with the other electrons relaxed and the nuclei held, as in the main line of an X-ray photoelectron spectrum (XPS). It counts from the clean face's vacuum level, with the substrate's own lines held where they are on the clean face, as spectra are aligned in practice. A measured spectrum counts from the sample's Fermi level, and so lies several eV lower, so it's the distances between the lines here, the substrate's included, that compare with one. A shift is this line less the other, so that a positive one is a higher binding energy. Its initial-state part is the change in the depth of the shell's Kohn–Sham level without a hole, and its final-state part is the rest, which is negative where the hole is better screened. Satellites, multiplets and vibrations are left out.", "method": "Plane-wave PAW DFT in VASP 6.6.1, in r²SCAN, HSE06 and PBEsol, all on that one structure, with a cutoff of 450 eV, real-space projectors, Gaussian smearing of 0.05 eV, the Γ point, and the Coulomb kernel cut off across the vacuum. The PAW files are O, Si_GW, H, Hf_sv_GW, C and N_GW. Each energy is the difference of two self-consistent total energies, with and without the hole (ΔSCF). The hole is spherical and has no spin, and the rest of the core is frozen. The runs have no spin. The electron leaves the slab. Our own classical correction turns the thin slab, with a hole in every cell, into a thick solid with one hole. It treats the hole as a charge in a layered dielectric (after Komsa and Pasquarello, Phys. Rev. Lett. 110, 095505, 2013), whose permittivity is the slab's own answer to a field in r²SCAN. With a hole the bands' fillings are held, with few or no empty bands, so VASP's warnings of too few bands and of their order are expected. The energy is minimised until a step gains under 3 meV, or for at most 16 steps (twice, if those still gain over 30), in PBEsol from the ground state's orbitals, and then in each other functional from the last one's. That aims at the state which grows out of the ground state, though where the hole pulls an empty level down, electrons can drift into it. Charges are Bader's, from critic2, and count the hole's own. They're only a rough guide to a shift, since a hole makes its atom's basin swell, and the border between two atoms of one element moves easily. So a species' gain of Bader electrons overstates what the hole draws from the slab, most of all where its atom is bonded to the surface. A bond here is a distance within about 0.4 Å of the sum of two covalent radii.", "scale": "The calculation gives only differences, so each functional is made to match one measured line of each element, which no shift depends on: Hf 4f7/2 at 14.2 eV from the Fermi level in hafnium (as given by the X-Ray Data Booklet), with HSE06 made to match r²SCAN on HfCl4 gas instead; N 1s at 405.52 eV in NH3 gas (as given by Jana and Herbert, 2023); C 1s at 290.84 eV in CH4 gas (as given by Wang and Chong, 2025); O 1s at 539.9 eV in H2O gas (as given by Ozaki et al., 2016); Si 2p3/2 at 107.1 eV in SiH4 gas (our estimate from the 107.3 eV that Ozaki et al., 2016 give for Si 2p, which we take for the doublet's centre). ", "known_errors": "Our lab check was on OH, water and small molecules on oxides, half of them on TiO₂. r²SCAN missed 14 measured shifts between two lines of one element in one sample by 0.30 eV on average, or 11% of their mean size (HSE06 by 0.31 eV and PBEsol by 0.29 eV), and by 1.1 at most, and had the right sign in 14 of the 14 of 0.2 eV or more. It missed 4 distances between lines of unlike elements by 0.34 eV on average, or 0.16% (HSE06 by 0.26 eV and PBEsol by 0.53 eV), and by 0.5 at most. That met our own marks. It had no case like this one, with such a species on this sort of substrate, so these values' errors may be larger. A transition metal's own line in a compound is less sure: r²SCAN missed 6 measured shifts of Ti, Cr, Fe and Co between gases by 0.45 eV on average, or 18% (HSE06 by 0.30 eV). The scale of Hf is set in a metallic crystal, and carries over to other materials less well. On such scales r²SCAN's binding energies of gases were off from measurements by -0.1 to +0.1 eV for Sn, -1.2 to -0.3 eV for Ti, -1.1 to -0.3 eV for Cr, +0.3 to +0.4 eV for Fe and +0.2 to +0.9 eV for Co (at most 0.3%), and no other element was tested. A distance between such a line and another element's has that error too, and shifts between like compounds should be surer. On the molecules by which we chose the PAW files, r²SCAN's shifts differed on average from those of all-electron PySCF, whose whole core relaxes, by 0.04 eV for Hf (2%; 3 molecules; 0.25 eV in the final-state part alone), 0.04 eV for N (1%; 8 molecules; 0.02 eV in the final-state part alone), 0.05 eV for C (1%; 10 molecules; 0.03 eV in the final-state part alone), 0.03 eV for O (2%; 8 molecules; 0.05 eV in the final-state part alone) and 0.18 eV for Si (7%; 6 molecules; 0.11 eV in the final-state part alone). In tests on a few insulators and semiconductors, a line moved by 0.03 eV on average and 0.16 at most with the holes twice as far apart, at the same coverage (21 holes, in PBEsol); by 0.03 eV on average and 0.10 at most with a thicker slab (9 holes, in PBEsol); by 0.01 eV on average and 0.08 at most with a finer k-mesh (15 holes, in PBEsol); by 0.03 eV on average and 0.13 at most with a cutoff of 600 eV and exact projectors (9 holes, in r²SCAN). Between our thin slabs of one compound, the distance of the substrate's own lines from each other varies by up to about 0.4 eV (0.7 in SrTiO₃). No shift of a surface species from a free molecule was checked against measurements, and such a one also has the error of the face's vacuum level. The lines are for this coverage, and include the field of the species in the other cells. In three PBEsol tests outside metals, a quarter of the coverage moved a line by 0.14 to 0.37 eV, or 14 to 27% of the species' change to the vacuum level. A line also depends on its structure: bonds 0.02 Å shorter moved one molecule's Hf 4f by 0.22 eV.", "substrate": {"about": "Its own lines are of a hole on one atom near the clean slab's middle, which is only 4 Å under its outermost atoms, moved by their initial-state shifts to the mean of that element's atoms there.", "binding_energy_eV": {"Si 2p3/2": {"r²SCAN": 108.64, "HSE06": 108.69, "PBEsol": 108.4}, "O 1s": {"r²SCAN": 537.97, "HSE06": 537.95, "PBEsol": 537.94}}, "electronic_permittivity_in_the_slab's_middle_in_r²SCAN": 2.2, "change_of_the_vacuum_level_from_the_clean_face's_in_r²SCAN_eV": -0.96}, "lines": [{"line": "Hf 4f7/2", "atom": "Hf1", "which_is": "Hf in HfCp(NMe2)3 (which has no bond to the surface), bonded to 3 N and 5 C", "atoms_like_it_with_itself": 1, "bond_lengths_ang": {"N": [2.02, 2.02, 2.13], "C": [2.5, 2.52, 2.53, 2.54, 2.56]}, "height_over_the_clean_face's_outermost_heavy_atom_ang": 3.1, "binding_energy_eV": {"r²SCAN": 21.22, "HSE06": 21.14, "PBEsol": 20.93}, "shifts": [{"from": "free HfCp(NMe2)3's Hf bonded to 3 N and 5 C", "eV": {"r²SCAN": 0.77, "HSE06": 0.76, "PBEsol": 0.75}, "initial-state_part_in_r²SCAN_eV": 1.3, "final-state_part_in_r²SCAN_eV": -0.53}], "in_r²SCAN": {"bader_charge_without_and_with_the_hole_e": [2.28, 2.23], "species'_gain_of_bader_electrons_with_the_hole": 0.07, "correction_for_the_hole's_images_already_included_eV": 2.39}}, {"line": "N 1s", "atom": "N2", "which_is": "N in HfCp(NMe2)3 (which has no bond to the surface), bonded to 2 C and Hf", "atoms_like_it_with_itself": 3, "bond_lengths_ang": {"C": [1.47, 1.47], "Hf": [2.13]}, "hydrogen_bonds": ["accepted from O, 1.57 Å from the H"], "height_over_the_clean_face's_outermost_heavy_atom_ang": 2.3, "binding_energy_eV": {"r²SCAN": 403.62, "HSE06": 403.66, "PBEsol": 403.79}, "shifts": [{"from": "free HfCp(NMe2)3's N bonded to 2 C and Hf (the mean of 3 such atoms, at 402.88 eV in r²SCAN, which lie from 402.71 to 402.98)", "eV": {"r²SCAN": 0.74, "HSE06": 0.78, "PBEsol": 0.71}, "initial-state_part_in_r²SCAN_eV": 1.27, "final-state_part_in_r²SCAN_eV": -0.53}], "in_r²SCAN": {"bader_charge_without_and_with_the_hole_e": [-1.29, -1.19], "species'_gain_of_bader_electrons_with_the_hole": 0.11, "range_of_the_like_atoms'_initial-state_shifts_from_this_one_eV": [-0.12, 0.13], "correction_for_the_hole's_images_already_included_eV": 2.33}}, {"line": "C 1s", "atom": "C3", "which_is": "C in HfCp(NMe2)3 (which has no bond to the surface), bonded to H, 2 C and Hf", "atoms_like_it_with_itself": 5, "bond_lengths_ang": {"H": [1.08], "C": [1.42, 1.42], "Hf": [2.53]}, "height_over_the_clean_face's_outermost_heavy_atom_ang": 1.3, "binding_energy_eV": {"r²SCAN": 290.3, "HSE06": 290.4, "PBEsol": 290.33}, "shifts": [{"from": "free HfCp(NMe2)3's C bonded to H, 2 C and Hf", "eV": {"r²SCAN": 0.37, "HSE06": 0.37, "PBEsol": 0.34}, "initial-state_part_in_r²SCAN_eV": 1.05, "final-state_part_in_r²SCAN_eV": -0.68}], "in_r²SCAN": {"bader_charge_without_and_with_the_hole_e": [-0.14, -1.3], "species'_gain_of_bader_electrons_with_the_hole": 0.06, "range_of_the_like_atoms'_initial-state_shifts_from_this_one_eV": [-0.06, 0.11], "correction_for_the_hole's_images_already_included_eV": 2.31}}, {"line": "C 1s", "atom": "C4", "which_is": "C in HfCp(NMe2)3 (which has no bond to the surface), bonded to 3 H and N", "atoms_like_it_with_itself": 6, "bond_lengths_ang": {"H": [1.09, 1.1, 1.1], "N": [1.45]}, "height_over_the_clean_face's_outermost_heavy_atom_ang": 4.9, "binding_energy_eV": {"r²SCAN": 291.36, "HSE06": 291.35, "PBEsol": 291.34}, "shifts": [{"from": "free HfCp(NMe2)3's C bonded to 3 H and N", "eV": {"r²SCAN": 0.61, "HSE06": 0.59, "PBEsol": 0.61}, "initial-state_part_in_r²SCAN_eV": 0.99, "final-state_part_in_r²SCAN_eV": -0.38}], "in_r²SCAN": {"bader_charge_without_and_with_the_hole_e": [0.41, -0.73], "species'_gain_of_bader_electrons_with_the_hole": 0.05, "range_of_the_like_atoms'_initial-state_shifts_from_this_one_eV": [-0.21, 0.3], "correction_for_the_hole's_images_already_included_eV": 2.48}}], "agreement_of_the_functionals": {"shifts_whose_sign_they_agree_on": 4, "shifts_whose_sign_they_disagree_on": 0, "their_mean_span": "0.03 eV, or 5% of the shifts' mean size"}, "structure": {"about": "In Å, with z along the outward normal. The atoms with lines are numbered, and the rest of the species and the slab's nearest atoms follow.", "cell_ang": [[12.857, 0.0, 0.0], [-2.052, 12.692, 0.0], [0.0, 0.0, 25.0]], "atoms": ["Hf1 0.00 0.00 0.00", "N2 0.82 -1.77 -0.85", "C3 1.05 1.37 -1.84", "C4 -2.49 -0.77 1.79", "C -0.04 2.53 -0.20", "C 1.24 2.13 -0.67", "C -0.34 1.31 -2.11", "C -1.01 2.03 -1.09", "H -0.24 3.11 0.69", "H 2.19 2.34 -0.20", "H 1.83 0.92 -2.44", "H -0.82 0.82 -2.95", "H -2.08 2.16 -1.03", "C 0.95 -1.04 2.51", "N 0.90 0.24 1.80", "C 1.57 1.27 2.56", "H 1.98 -1.39 2.63", "H 0.50 -0.95 3.51", "H 0.39 -1.81 1.98", "H 1.51 2.23 2.05", "H 1.11 1.38 3.55", "H 2.63 1.02 2.72", "C 0.41 -3.08 -0.35", "C 2.23 -1.86 -1.27", "H -0.65 -3.07 -0.06", "H 0.54 -3.86 -1.11", "H 1.00 -3.39 0.52", "H 2.36 -2.62 -2.05", "H 2.59 -0.91 -1.66", "H 2.87 -2.14 -0.43", "C -2.73 -1.00 -0.58", "N -1.83 -0.67 0.51", "H -3.63 -0.38 -0.57", "H -2.24 -0.85 -1.55", "H -3.06 -2.05 -0.54", "H -1.81 -0.48 2.60", "H -2.85 -1.79 1.99", "H -3.37 -0.10 1.84", "H 0.10 -1.92 -2.24", "H -2.77 -2.37 -3.12", "H 1.43 3.42 -2.69", "O -1.37 -0.57 -4.92", "H -0.22 -4.64 -3.34", "O 1.22 -0.48 -4.46", "H -4.45 0.37 -2.90", "O -0.36 -2.22 -3.13", "O 2.34 1.88 -5.01", "O -3.68 -2.42 -3.44", "O -3.85 1.12 -3.01", "Si -0.07 -1.47 -4.53", "O 3.51 -5.15 -3.00", "O 0.02 -5.57 -3.47", "O -2.51 2.77 -4.46", "O 2.33 -3.73 -4.91", "Si 2.22 0.32 -5.45", "O 1.74 3.94 -3.44", "O -0.01 2.91 -5.26", "H 2.74 -5.71 -2.84", "Si 3.67 -4.55 -4.49", "Si 1.52 3.27 -4.91", "Si -3.76 1.76 -4.50"]}, "run_times": ["the ground state of a slab in VASP, in PBEsol and then r²SCAN and then HSE06, with its answer to a field (150 atoms): 1,434 s on 16 vCPUs (Intel Xeon).", "a core hole of a slab in VASP, in PBEsol and then r²SCAN and then HSE06, 4 runs (150 atoms): 1,175 to 1,799 s each on 16 vCPUs (AMD EPYC, Intel Xeon)."]}